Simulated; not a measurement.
{"formula": "BiInS3", "space_group": "P2_1/m", "property": "point defect", "of": {"defect": "S on In's site"}, "method": {"name": "r²SCAN+rVV10 supercell at one k-point, searched from several starting structures in PBEsol, corrected for its size, and set against HSE06's band edges", "program": "VASP 6.6.1, with our DFT code for the band edges and the permittivity, and pydefect 0.10.1 for the correction", "known_error": "This sort of defect wasn't checked systematically, but donors' levels deeper than 0.1 eV were 0.4 eV from measured ones on average, and anion vacancies' 0.6 eV; formation energies were 0.5 eV off for Schottky and Frenkel pairs, nearly all in halides, and a like calculation of neutral oxygen vacancies was 0.8 eV off."}, "notes": ["Charges from +3 to −1 were calculated, in a supercell of 50 atoms whose images lie 10.2 Å apart. There, at one mean-value k-point, away from Γ, VASP relaxed 18 defect structures with PBEsol, and then, with r²SCAN+rVV10, the best at each charge that the defect held. A relaxation stops, often at its first step in the second functional, once it is predicted to gain under 4 meV more in the first or 8 meV in the second, and that gain is counted. One that runs out of steps may have up to 50 meV left. The size correction (after Kumagai and Oba) uses a static permittivity of 14 to 48 by axis.", "Only the nearest neighbours are listed, so longer bonds may be left out.", "The remaining notes are on the crystal's structure and ground state.", "Without spin–orbit coupling, the gap in r²SCAN+rVV10 of a compound of Pb, Bi or Po can be far wider than the real one, as it is in PbTe and Bi₂Te₃.", "With spin–orbit coupling a gap in r²SCAN+rVV10 is usually too narrow, so it needn't be nearer the real one than the gap without."], "caution": "The crystal's structure or ground state is in some doubt; see the notes after the results.", "values": {"host_band_gap_eV": 1.97, "stable_charges": [1, 0, -1], "transition_levels": [{"charges": "+1/0", "above_valence_band_eV": 0.79, "below_conduction_band_eV": 1.17}, {"charges": "0/-1", "above_valence_band_eV": 1.05, "below_conduction_band_eV": 0.91}], "formation_energy_with_fermi_level_at_valence_band_top_eV": {"+1": 0.76, "0": 1.55, "-1": 2.6}, "formation_energy_with_fermi_level_in_mid_gap_eV": 1.55, "growth_for_these_energies": {"favours_the_defect": "most", "chemical_potentials_from_elements_at_0_K_eV": {"S": 0.0, "In": -1.95}, "in_equilibrium_with": ["the phases into which the crystal would decompose, in its place", "elemental S", "solid Bi₂S₃ from the Materials Project", "solid Bi₃In₅S₁₂ from the Materials Project"]}, "opposite_growth": {"chemical_potentials_from_elements_at_0_K_eV": {"S": -0.63, "In": -1.01}, "in_equilibrium_with": ["the phases into which the crystal would decompose, in its place", "solid Bi₂S₃ from the Materials Project", "solid Bi₃In₅S₁₂ from the Materials Project", "solid Bi₃In₄S₁₀ from the Materials Project"], "adds_to_formation_energy_eV": 1.57}, "unpaired_electrons": {"+1": 0, "0": 1, "-1": 0}, "capture_of_a_carrier": {"charge_before": -1, "captures": "hole", "zero_phonon_line_eV": 1.05, "relaxation_energy_eV": 0.51, "mean_phonon_energy_meV": 15, "huang_rhys_factor": 33.5, "classical_barrier_to_nonradiative_capture_eV": 0.14, "emission_peak_if_radiative_eV": 0.54, "emission_width_at_300_K_eV": 0.39}}, "structure": {"cell": {"a": 6.535, "b": 3.887, "c": 9.791, "beta": 92.66}, "sites": [["Bi", "2e", 0.1092, 0.25, 0.3512], ["In", "2e", 0.7436, 0.25, 0.9946], ["S", "2e", 0.0713, 0.25, 0.851], ["S", "2e", 0.4269, 0.25, 0.1474], ["S", "2e", 0.748, 0.25, 0.4799]], "relaxed_in": "r²SCAN+rVV10", "starting_structure": "a calculated one from the Materials Project"}, "ground_state": {"method": "r²SCAN+rVV10", "program": "our DFT code", "energy_above_hull_meV_per_atom": 29, "magnetic_order": "none"}, "notes_on_the_results": {"notes": ["Aligned by the mean electrostatic potential, HSE06's valence-band top lies 0.27 eV below r²SCAN+rVV10's, and its conduction-band bottom 0.12 eV above r²SCAN+rVV10's, whose gap is 1.58 eV with the supercell's settings. These values leave out spin–orbit coupling, which narrows the ground state's gap by 0.50 eV. Unless it is said below, a deep level stays put while those edges move, so its depth changes by that edge's shift.", "At a charge of +1, it has 3 S at 2.11 to 2.18 Å, where In had 6 S at 2.61 to 2.71 Å (of which 3 S are now 2.95 to 3.10 Å away), and lies 0.4 Å off the site. At a charge of 0, with one unpaired electron and 61% of the atoms' spin on two S, it has 2 S at 2.07 Å, where In had 6 S at 2.61 to 2.71 Å (of which 4 S are now 2.92 to 3.17 Å away), and lies 0.5 Å off the site. At a charge of −1, it has 2 S at 2.10 Å, where In had 6 S at 2.61 to 2.71 Å (of which 4 S are now 3.03 to 3.36 Å away), and lies 0.5 Å off the site.", "These energies put the crystal 23 meV per atom above its competing phases of other formulas, which is within the functional's error, so it is taken as level with them, which narrows the chemical potentials' range or fixes them.", "At a charge of −1 the defect can capture a hole from the valence-band top, which frees 1.05 eV. The atoms then move, by 11.4 amu^½ Å in mass-weighted distance, and give 0.51 eV to phonons, so the emission peaks at 0.54 eV. Of that relaxation, 0.13 eV is the correction for the cell's size, mostly for the ions' polarisation beyond it. The motion and its forces are only those within the cell. By the forces that set off that motion, the phonons' mean energy is 15 meV, and so the Huang–Rhys factor is 33. That makes the band 0.21 eV wide at half its height in the cold, and 0.39 eV at 300 K. The two states' parabolas cross 0.14 eV up, which is the classical barrier to capture without light. Any error in HSE06's gap passes into these energies. Stiff modes rule the phonons' mean energy, so the Huang–Rhys factor is a lower bound. In our tests in GaN, this method's emission peaks were 0.15 to 0.9 eV too low.", "The remaining notes are on the crystal's structure and ground state.", "The crystal lies 29 meV per atom above another structure of this formula, one built by analogy with a form of InSbS₃, in space group Pnma."]}, "run_times": {"this_property": ["Our DFT code, r²SCAN single point, 2 runs (10 atoms): 7 s (36 k-points) and 39 s (150 k-points) on 4 vCPUs.", "Our DFT code, r²SCAN single point with band energies (10 atoms, 36 k-points, bands at 102 k-points): 7 s on 16 vCPUs (Intel Xeon).", "Our DFT code, r²SCAN single point with band energies, 4 runs (10 atoms): from 8 s (72 k-points, bands at 4 k-points) to 15 s (36 k-points, bands at 46 k-points) on 4 vCPUs (Intel Xeon), summing to 48 s.", "Our DFT code, HSE06 single point with band energies (10 atoms, 36 k-points, bands at 5 k-points): 73 s on 16 vCPUs (AMD EPYC).", "Our DFT code, r²SCAN DFPT Γ-point phonons, permittivity and Born charges with their ground state (10 atoms, 60 k-points, further k-points of its own for the field's response): 84 s on 4 vCPUs (AMD EPYC 9R45).", "pydefect, finite-size charge corrections, 18 runs: 2 to 3 s each on 4 vCPUs, summing to 40 s.", "Its runs, timed or not, include those on the perfect crystal, and any on an element, but not those behind its hull of competing phases."]}}